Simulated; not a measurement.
{"formula": "YPtP", "space_group": "P-6m2", "property": "Bader charges", "method": {"name": "r²SCAN, with Bader's analysis of the density", "program": "our DFT code", "known_error": "In our tests on over 100 crystals, our DFT code's and VASP's mean charges of an element differed by 0.01 e in the median, and by about 0.3 e at most, in perchlorates, where our DFT code's match a calculation with all the electrons."}, "notes": ["A Bader charge is not an oxidation state: in a salt it's usually smaller, and in an alloy it also counts how the atoms share the space.", "Our own script averages the atoms' charges, and gives any maximum of the density on a bond between two like atoms of a non-metal or metalloid to those atoms.", "Electrons between the atoms, as in an electride, count as an atom's unless the density has a maximum there.", "The values leave out spin–orbit coupling."], "structure": {"cell": {"a": 4.101, "c": 3.92}, "sites": [["Y", "1a", 0, 0, 0], ["Pt", "1d", "1/3", "2/3", 0.5], ["P", "1f", "2/3", "1/3", 0.5]], "relaxed_in": "r²SCAN", "starting_structure": "a calculated one from the Materials Project"}, "values": {"mean_charges_e": {"Y": 1.87, "Pt": -1.17, "P": -0.71}, "mean_basin_volumes_Å3": {"Y": 14.4, "Pt": 23.5, "P": 19.2}}, "ground_state": {"method": "r²SCAN", "program": "our DFT code", "energy_above_hull_meV_per_atom": 0, "magnetic_order": "none"}, "run_times": {"this_property": ["Our DFT code, r²SCAN single point with Bader charges (3 atoms, 4,352 k-points): 12 s on 4 vCPUs (Intel Xeon)."]}}